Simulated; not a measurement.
{"formula": "Na3Cr3VO8", "space_group": "C2", "property": "refractive index and optical absorption", "method": {"name": "r²SCAN+U by independent particles, moved to HSE06's gap, without excitons, local fields, phonons or spin–orbit coupling", "program": "dft", "known_error": "We have no test on magnets, and in our tests on 54 other crystals with direct gaps over 1.2 eV, it missed the refractive index measured below the gap by 3% on average."}, "notes": ["The onsets share the error of HSE06's gap. In our tests on 44 magnetic insulators of 3d metals, HSE06 missed the measured gap, mostly an edge of absorption, by 0.7 eV on average, and was usually too wide.", "The remaining notes are on the crystal's structure and ground state.", "In our tests on oxides, the gap in r²SCAN with a U missed measured ones by 0.5 eV on average, and was about as often too wide as too narrow.", "r²SCAN+U can choose the wrong magnetic order, or give one to a crystal that really has none.", "With a U, an order of the d orbitals can distort a crystal far more than it really does."], "caution": "Some of these results are doubtful; see the notes after them.", "structure": {"cell": {"a": 10.238, "b": 5.882, "c": 6.38, "beta": 122.26}, "sites": [["Na", "2a", 0, 0, 0], ["Na", "4c", 0.2498, 0.2476, 0.9997], ["Cr", "2b", 0, 0.5004, 0.5], ["Cr", "4c", 0.249, 0.746, 0.4988], ["V", "2b", 0, 0.9996, 0.5], ["O", "4c", 0.0171, 0.7586, 0.3103], ["O", "4c", 0.0183, 0.2415, 0.3126], ["O", "4c", 0.2272, 0.9964, 0.6926], ["O", "4c", 0.2317, 0.4964, 0.6967]], "relaxed_in": "r²SCAN+U (U = 1 eV on Cr and 1 eV on V)", "starting_structure": "a calculated one from the Alexandria database"}, "values": {"refractive_index_at_long_wavelengths": 1.98, "electronic_permittivity": 3.93, "refractive_index_at_589_nm": 2.04, "refractive_index_at_589_nm_by_polarisation": {"perpendicular to the ab plane": 1.87, "at 3° from a": 2.11, "along b": 2.11}, "birefringence_at_long_wavelengths": 0.215, "birefringence_at_589_nm": 0.243, "abbe_number": 24, "onset_of_direct_absorption_at_1_per_μm_eV": 3.46, "onset_above_band_gap_eV": 0.61, "onset_of_direct_absorption_at_10_per_μm_eV": 4.85, "direct_absorption_at_589_nm_per_μm": 0, "efficiency_of_an_ideal_solar_cell_0.5_μm_thick_by_direct_absorption_percent": 1.8}, "ground_state": {"method": "r²SCAN+U", "program": "dft", "energy_above_hull_meV_per_atom": 23, "magnetic_order": "antiferromagnetic", "kind_of_order_is_decided_in_this_method": false}, "notes_on_the_results": {"notes": ["Every transition is moved up by 1.61 eV, which makes the least direct gap 3.03 eV, as in HSE06. The band gap in HSE06 is 2.85 eV, and without phonons nothing is absorbed between the two.", "The transition across r²SCAN+U's least direct gap is forbidden or nearly so: its Kane energy 2|p|²/m is under 0.01 eV. No transition at that point up to 3.0 eV higher has a mean Kane energy of 1 eV.", "Direct absorption that is under 1 per μm, but can still matter in a thick piece, begins at the least direct gap of 3.03 eV.", "Some polarisation reaches 1 per μm at 3.05 eV, but from 3.14 to 3.42 eV none does, and only at 3.55 eV do they all. The first polarisation lies along a and the last nearly perpendicular to the ab plane, 86° apart. In between, the strongest absorption falls back to 0.00 per μm, at 3.32 eV.", "Up to 10 eV, the mean ε₂, smoothed by 0.1 eV, has peaks of 0.80 at 3.7 eV, 0.47 at 4.3 eV, 2.6 at 6.0 eV and 6.3 at 8.7 eV.", "Sunlight (AM1.5G) offers 2.7 mA/cm² above the band gap of 2.85 eV, of which a film 500 nm thick on a mirror, with no reflection at its front, absorbs 0.8 by direct transitions. With only the radiative loss of a perfect absorber with that gap, a film's efficiency would be 1.8%. That is as uncertain as the absorption near the edge.", "The shift exceeds the gap that it corrects, so the strength of the absorption near the edge is uncertain. Where that absorption is strong, the index is uncertain too, even at long wavelengths. In a magnet one shift for all transitions is crude, and those within an ion's own shell, which colour many such crystals, are missing.", "A weaker band lies below the main absorption, and the onset at 1 per μm may be either's.", "The remaining notes are on the crystal's structure and ground state.", "The crystal's structure is within 0.1 Å of space group R-3m.", "The crystal's relaxation began in space group R-3m with 15 atoms in the primitive cell, and didn't keep that symmetry.", "The magnetic order is undecided, since the lowest states are too close to rank with confidence."]}, "run_times": {"this_property": ["HSE06 single point with band energies (30 atoms, 24 k-points, bands at 5 k-points, spin-polarised): 2.3 min on 16 vCPUs (Intel Xeon).", "r²SCAN+U single point with independent-particle optics (30 atoms, 144 k-points, 247 bands, k·p interpolation between the k-points, spin-polarised): 7.7 min on 16 vCPUs (Intel Xeon).", "r²SCAN+U single point with independent-particle optics (30 atoms, 144 k-points, 1 k-point for the optics, 77 empty bands, spin-polarised): 3.6 min on 16 vCPUs (Intel Xeon).", "Together these used 3.6 vCPU-hours."]}}